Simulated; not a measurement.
{"formula": "C12H22Au2Cl6F4P2", "space_group": "C2/m", "property": "Mössbauer parameters", "of": {"nucleus": "197Au"}, "method": {"name": "r²SCAN+rVV10", "program": "dft", "known_error": "Those of linear gold(I) were 11 to 38% too small, and those of square-planar gold(III) up to 1.9 mm/s off, most of all where the measured one is near zero."}, "notes": ["Spin–orbit coupling is left out, which can move the gradients at and beside Au. In our tests it moved some heavy elements' by next to nothing, and Bi's in Bi₂Se₃ by over half.", "The line was fitted to shifts from −1.47 to +2.45 mm/s, so one outside that range may be further off.", "The remaining notes are on the crystal's structure and ground state.", "In a crystal of molecules, the gap in r²SCAN+rVV10 was typically 35 to 45% narrower than by G₀W₀ in our tests."], "values": {"sites": {"Au": {"isomer_shift_mm_per_s": null, "quadrupole_splitting_mm_per_s": -6.15, "Vzz_1e21_V_per_m2": -57.9, "asymmetry": 0.07, "Vzz_axis": "along its bonds to Cl and P"}}}, "structure": {"cell": {"a": 19.622, "b": 6.975, "c": 8.484, "beta": 92.39}, "sites": [["Au", "4i", 0.1439, 0, 0.8338], ["C", "4g", 0, 0.1836, 0], ["C", "4i", 0.0536, 0, 0.3566], ["C", "4i", 0.1068, 0, 0.2297], ["C", "4i", 0.3289, 0, 0.3219], ["C", "8j", 0.1512, 0.1808, 0.2437], ["P", "4i", 0.0712, 0, 0.0246], ["H", "4i", 0.0818, 0, 0.4706], ["H", "8j", 0.0215, 0.1274, 0.3518], ["H", "8j", 0.121, 0.3118, 0.2303], ["H", "8j", 0.1755, 0.1824, 0.3619], ["H", "8j", 0.1911, 0.1822, 0.1578], ["H", "8j", 0.197, 0.3698, 0.6438], ["Cl", "4i", 0.2214, 0, 0.639], ["Cl", "4i", 0.3313, 0, 0.1118], ["Cl", "4i", 0.4116, 0, 0.4152], ["F", "8j", 0.007, 0.299, 0.874]], "relaxed_in": "r²SCAN+rVV10", "starting_structure": "a measured one from the Crystallography Open Database"}, "ground_state": {"method": "r²SCAN+rVV10", "program": "dft", "energy_above_hull_meV_per_atom": 184, "magnetic_order": "none"}, "notes_on_the_results": {"notes": ["The parameters are for atoms at rest. Velocities are for the γ ray of 77.3 keV. The splitting has the sign of eQVzz, for the ground level's tabulated quadrupole moment Q of +547 mb (Stone, IAEA, INDC(NDS)-0833, 2021).", "At Au the isomer shift comes out as +3.33 mm/s.", "By Löwdin's projections in the DFT code, Au's d orbitals hold 9.64 electrons, and dxy + dx²−y² − (dxz + dyz)/2 − dz² is +0.27, with z along the axis of Vzz. These counts move charge from anions to cations, so they compare only between sites with like neighbours, and to about 0.03 electron. A positive imbalance makes Vzz more positive, but uneven p orbitals, which aren't counted, often outweigh it.", "The isomer shift is against a source in Pt, from the density at the nucleus by a straight line that is fitted to the measured shifts of 12 sites. It misses those by nearly a fifth of their range, so the shift isn't given as a value."]}, "run_times": {"this_property": ["r²SCAN+rVV10 single point with electric field gradients (48 atoms, 72 k-points): 23 s on 4 vCPUs (Intel Xeon).", "r²SCAN+rVV10 single point (48 atoms, 72 k-points): 16 s on 16 vCPUs (AMD EPYC).", "Together these used 5.8 vCPU-minutes."]}}